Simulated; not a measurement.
{"formula": "TlCuPS3", "space_group": "P2_1/c", "property": "refractive index and optical absorption", "method": {"name": "r²SCAN by independent particles, moved to HSE06's gap, without excitons, local fields, phonons or spin–orbit coupling", "program": "dft", "known_error": "In our tests on 54 crystals with direct gaps over 1.2 eV, it missed the refractive index measured below the gap by 3% on average, while Abbe numbers were about a quarter too high, and absorption near the edge was often only half the measured."}, "notes": ["Local fields, which are strong in a molecule or a molecular ion, would lower the index most along its bonds, and can halve the birefringence. If p, d or f levels of Tl form a band edge, spin–orbit coupling mixes them, which can brighten a weak or forbidden transition, though not one that parity forbids.", "The onsets share the error of HSE06's gap. In our tests on 56 compounds of Tl, Pb or Bi, HSE06 without spin–orbit coupling missed the measured gap by 0.5 eV on average, and was usually too wide.", "The remaining notes are on the crystal's structure and ground state.", "r²SCAN puts Cu's and Ag's filled d levels too high, so such a compound's gap is typically 0.6 to 1.1 eV too narrow, and can close.", "With spin–orbit coupling a gap in r²SCAN is usually too narrow, so it needn't be nearer the real one than the gap without."], "caution": "Some of these results are doubtful; see the notes after them.", "values": {"refractive_index_at_long_wavelengths": 2.53, "electronic_permittivity": 6.38, "refractive_index_at_589_nm": 2.7, "refractive_index_at_589_nm_by_polarisation": {"along b": 2.64, "at 53° from a": 2.67, "at 12° from c": 2.78}, "birefringence_at_long_wavelengths": 0.122, "birefringence_at_589_nm": 0.144, "abbe_number": 11, "onset_of_direct_absorption_at_1_per_μm_eV": 3.23, "onset_above_band_gap_eV": 0.19, "onset_of_direct_absorption_at_10_per_μm_eV": 3.56, "direct_absorption_at_589_nm_per_μm": 0, "efficiency_of_an_ideal_solar_cell_0.5_μm_thick_by_direct_absorption_percent": 2.5}, "structure": {"cell": {"a": 7.498, "b": 8.754, "c": 11.095, "beta": 130.9}, "sites": [["Tl", "4e", 0.1913, 0.0235, 0.2592], ["Cu", "4e", 0.4163, 0.1663, 0.7392], ["P", "4e", 0.4253, 0.606, 0.4259], ["S", "4e", 0.1887, 0.5299, 0.199], ["S", "4e", 0.282, 0.7244, 0.5038], ["S", "4e", 0.29, 0.222, 0.018]], "relaxed_in": "r²SCAN", "starting_structure": "a calculated one from the Materials Project"}, "ground_state": {"method": "r²SCAN", "program": "dft", "energy_above_hull_meV_per_atom": 0, "magnetic_order": "none"}, "notes_on_the_results": {"notes": ["Every transition is moved up by 0.71 eV, which makes the least direct gap 3.09 eV, as in HSE06. The band gap in HSE06 is 3.04 eV, and without phonons nothing is absorbed between the two.", "The transition across r²SCAN's least direct gap, at Γ, is forbidden or nearly so: its Kane energy 2|p|²/m is under 0.01 eV. The first transition at that point whose mean Kane energy is 1 eV or more lies 0.44 eV higher.", "The polarisations' onsets lie close together: their spread, from where one reaches 1 per μm to where all do, is 0.07 eV.", "Up to 10 eV, the mean ε₂, smoothed by 0.1 eV, has peaks of 9.1 at 4.4 eV and 8.8 at 6.2 eV.", "Sunlight (AM1.5G) offers 1.6 mA/cm² above the band gap of 3.04 eV, of which a film 500 nm thick on a mirror, with no reflection at its front, absorbs 1.0 by direct transitions. With only the radiative loss of a perfect absorber with that gap, a film's efficiency would be 2.5%.", "Spin–orbit coupling, which is left out, narrows the least direct gap by 0.32 eV, and may move the onsets by as much. A solar cell's efficiency could be far from this one."]}, "run_times": {"this_property": ["HSE06 single point with band energies (24 atoms, 3×3×3 k-mesh, bands at 12 k-points): 61 s on 32 vCPUs (AMD EPYC).", "r²SCAN single point with independent-particle optics, 2 runs (24 atoms, 36 k-points): 48 s (1 k-point for the optics, 41 empty bands) and 16 min (102 empty bands, k·p interpolation between the k-points) on 4 vCPUs (AMD EPYC).", "Together these used 1.7 vCPU-hours."]}}